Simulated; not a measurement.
{"formula": "Sb2Si3O9", "space_group": "P6_3/m", "property": "orbital make-up of the electronic states", "method": {"name": "r²SCAN+rVV10, with Löwdin's projections of the states", "program": "our DFT code", "known_error": "In our tests on 61 crystals, our DFT code and VASP agreed within 0.05 eV on a centre and 1 point on a share nine times in ten, but another choice of orbitals often changes a share by 10 to 60% of itself, and typically moves a centre by 0.1 eV, or by 0.3 for an early metal's d and 0.7 for a metal's p."}, "notes": ["Our DFT code projects the states on free atoms' orbitals, made orthogonal by Löwdin's method, and our own script averages over energy, so counts and shares are approximate.", "A shell's centre is the mean energy of the middle 80% of its filled states, over all its element's atoms, and its marks are the means around their 10% and 90% points. Its count includes its share of the bonds, so a formally empty shell has one too.", "What a shell has below the lowest energy that is counted, as in the 2s bands of N, O and F, is left out, so its count can be short.", "Energies are from the valence-band top, and states are counted down to −12 eV, or −17 for Sb 5s. A shell may have gaps between its marks, so its centre is a mean and needn't be a level. Weight in a distant band can pull a mark far out, and the centre too.", "The shares of the highest filled and the lowest empty state are means over any states that are degenerate with them. Those within 0.3 eV can differ, since a flatter band nearby can outweigh that state.", "The rest of the states lies in shells that aren't named, such as most elements' outer s, or in no orbital, as between the atoms.", "These states are calculated without spin–orbit coupling, which would split Sb 5p.", "The remaining notes are on the crystal's structure and ground state.", "The gap in r²SCAN+rVV10 is typically 20 to 30% too narrow, by our tests."], "values": {"filled_shells": {"Sb 5s": {"electrons_per_atom": 1.6, "centre_eV": -5.55, "lower_mark_eV": -9.8, "upper_mark_eV": -0.6}, "Sb 5p": {"electrons_per_atom": 1.4, "centre_eV": -3.88, "lower_mark_eV": -6.4, "upper_mark_eV": -0.8}, "Si 3p": {"electrons_per_atom": 0.9, "centre_eV": -5.32, "lower_mark_eV": -7.8, "upper_mark_eV": -2.8}, "O 2p": {"electrons_per_atom": 5.1, "centre_eV": -3.61, "lower_mark_eV": -7.5, "upper_mark_eV": -1.5}}, "shares_within_0.3_eV_of_the_valence_band_top_percent": {"O 2p": 58, "Sb 5s": 24, "Sb 5p": 15, "the rest": 2}, "shares_within_0.3_eV_of_the_conduction_band_bottom_percent": {"Sb 5p": 62, "O 2p": 8, "Si 3p": 2, "the rest": 28}, "shares_of_the_highest_filled_state_percent": {"O 2p": 60, "Sb 5s": 25, "Sb 5p": 14, "the rest": 1}, "shares_of_the_lowest_empty_state_percent": {"Sb 5p": 62, "O 2p": 7, "Si 3p": 1, "the rest": 30}}, "structure": {"cell": {"a": 6.879, "c": 9.147}, "sites": [["Sb", "4f", "1/3", "2/3", 0.0188], ["Si", "6h", 0.2799, 0.0753, 0.25], ["O", "6h", 0.0656, 0.8189, 0.25], ["O", "12i", 0.0995, 0.678, 0.6038]], "relaxed_in": "r²SCAN+rVV10", "starting_structure": "a calculated one from the Materials Project"}, "ground_state": {"method": "r²SCAN+rVV10", "program": "our DFT code", "energy_above_hull_meV_per_atom": 0, "magnetic_order": "none"}, "run_times": {"this_property": ["Our DFT code, r²SCAN+rVV10 single point with density of states (28 atoms, 75 k-points, 600-point k-mesh for the density of states): 27 s on 16 vCPUs (AMD EPYC)."]}}